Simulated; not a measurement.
{"series": "elimination from an adsorbed fragment, as the site changes (reaction: PH₂* + H* → PH* + H₂(g); crystal: Ge; face: (001)-2×1; cover of the other sites: H)", "what_changes": "the site", "about": "These values are gathered from the members' own records, and the series may have further members that aren't given here. A pair of members is compared in the methods that have both. The methods disagree on it if two put it in opposite orders, each by more than any stated margin, and it's otherwise too close to tell if one is within that margin. Signs are counted likewise. A percentage is null where the mean size is within the margin. Agreement between methods doesn't show that they're right.", "quantities": [{"quantity": "the barrier from the lowest earlier minimum on the surface to the saddle, in eV", "methods_and_checks": ["Plane-wave PAW DFT on slabs in the DFT code, with no zero-point terms. A learned potential proposed the structures, r²SCAN+rVV10 converged them, and any other method is a single point on those. This sort of step hasn't been checked against measurements. Where 17 of our saddles' energies from the gas were set against experiments, mostly for small molecules on silicon and metals, r²SCAN+rVV10 was off by 0.38 eV on average (70% of their mean size), and too low in 16. On the same structures the error was 0.30 eV (55%) in rev-vdW-DF2, 0.28 eV (51%) in RPBE. RPBE has no dispersion term, so can put a state that dispersion binds, as it does a large adsorbed molecule, far too high. The methods' agreement is therefore also counted without it."], "members": [{"member": "at neighbouring atoms of two dimers in one row (Ge–PH₂ and Ge–H)", "note": "Its own record lists a doubt.", "r²SCAN+rVV10": 2.05, "HSE06-D3(BJ)": 2.12, "rev-vdW-DF2": 1.89, "RPBE": 1.9}, {"member": "at the two atoms of one dimer (Ge–PH₂ and Ge–H)", "note": "Its own record lists a doubt.", "r²SCAN+rVV10": 2.05, "HSE06-D3(BJ)": 2.13, "rev-vdW-DF2": 1.77, "RPBE": 1.81}], "agreement": {"margin": 0.03, "all methods but RPBE": {"on_each_member's_sign": {"agree": 2, "disagree": 0}, "on_each_pair's_order": {"agree": 0, "disagree": 0, "too_close_to_tell": 1}}, "all methods": {"on_each_member's_sign": {"agree": 2, "disagree": 0}, "on_each_pair's_order": {"agree": 0, "disagree": 0, "too_close_to_tell": 1}}, "HSE06-D3(BJ) against r²SCAN+rVV10": {"on_each_member's_sign": {"agree": 2, "disagree": 0}, "on_each_pair's_order": {"agree": 0, "disagree": 0, "too_close_to_tell": 1}, "mean_difference": 0.075, "mean_absolute_difference_as_percent_of_the_mean_size": 3.7, "mean_absolute_difference_in_changes_between_members_as_percent_of_their_mean_size": null}, "rev-vdW-DF2 against r²SCAN+rVV10": {"on_each_member's_sign": {"agree": 2, "disagree": 0}, "on_each_pair's_order": {"agree": 0, "disagree": 0, "too_close_to_tell": 1}, "mean_difference": -0.22, "mean_absolute_difference_as_percent_of_the_mean_size": 10.7, "mean_absolute_difference_in_changes_between_members_as_percent_of_their_mean_size": null}, "RPBE against r²SCAN+rVV10": {"on_each_member's_sign": {"agree": 2, "disagree": 0}, "on_each_pair's_order": {"agree": 0, "disagree": 0, "too_close_to_tell": 1}, "mean_difference": -0.195, "mean_absolute_difference_as_percent_of_the_mean_size": 9.5, "mean_absolute_difference_in_changes_between_members_as_percent_of_their_mean_size": null}}}, {"quantity": "the largest rise on the whole way from the reactants to the products, any desorption included, in eV", "methods_and_checks": ["Plane-wave PAW DFT on slabs in the DFT code, with no zero-point terms. A learned potential proposed the structures, r²SCAN+rVV10 converged them, and any other method is a single point on those. This sort of step hasn't been checked against measurements. Where 17 of our saddles' energies from the gas were set against experiments, mostly for small molecules on silicon and metals, r²SCAN+rVV10 was off by 0.38 eV on average (70% of their mean size), and too low in 16. On the same structures the error was 0.30 eV (55%) in rev-vdW-DF2, 0.28 eV (51%) in RPBE. RPBE has no dispersion term, so can put a state that dispersion binds, as it does a large adsorbed molecule, far too high. The methods' agreement is therefore also counted without it."], "members": [{"member": "at neighbouring atoms of two dimers in one row (Ge–PH₂ and Ge–H)", "note": "Its own record lists a doubt.", "r²SCAN+rVV10": 2.05, "HSE06-D3(BJ)": 2.12, "rev-vdW-DF2": 1.89, "RPBE": 1.9}, {"member": "at the two atoms of one dimer (Ge–PH₂ and Ge–H)", "note": "Its own record lists a doubt.", "r²SCAN+rVV10": 2.05, "HSE06-D3(BJ)": 2.13, "rev-vdW-DF2": 1.88, "RPBE": 1.81}], "agreement": {"margin": 0.03, "all methods but RPBE": {"on_each_member's_sign": {"agree": 2, "disagree": 0}, "on_each_pair's_order": {"agree": 0, "disagree": 0, "too_close_to_tell": 1}}, "all methods": {"on_each_member's_sign": {"agree": 2, "disagree": 0}, "on_each_pair's_order": {"agree": 0, "disagree": 0, "too_close_to_tell": 1}}, "HSE06-D3(BJ) against r²SCAN+rVV10": {"on_each_member's_sign": {"agree": 2, "disagree": 0}, "on_each_pair's_order": {"agree": 0, "disagree": 0, "too_close_to_tell": 1}, "mean_difference": 0.075, "mean_absolute_difference_as_percent_of_the_mean_size": 3.7, "mean_absolute_difference_in_changes_between_members_as_percent_of_their_mean_size": null}, "rev-vdW-DF2 against r²SCAN+rVV10": {"on_each_member's_sign": {"agree": 2, "disagree": 0}, "on_each_pair's_order": {"agree": 0, "disagree": 0, "too_close_to_tell": 1}, "mean_difference": -0.165, "mean_absolute_difference_as_percent_of_the_mean_size": 8.0, "mean_absolute_difference_in_changes_between_members_as_percent_of_their_mean_size": null}, "RPBE against r²SCAN+rVV10": {"on_each_member's_sign": {"agree": 2, "disagree": 0}, "on_each_pair's_order": {"agree": 0, "disagree": 0, "too_close_to_tell": 1}, "mean_difference": -0.195, "mean_absolute_difference_as_percent_of_the_mean_size": 9.5, "mean_absolute_difference_in_changes_between_members_as_percent_of_their_mean_size": null}}}, {"quantity": "the reaction energy, in eV", "methods_and_checks": ["Plane-wave PAW DFT on slabs in the DFT code, with no zero-point terms. A learned potential proposed the structures, r²SCAN+rVV10 converged them, and any other method is a single point on those. This sort of step hasn't been checked against measurements. Where 17 of our saddles' energies from the gas were set against experiments, mostly for small molecules on silicon and metals, r²SCAN+rVV10 was off by 0.38 eV on average (70% of their mean size), and too low in 16. On the same structures the error was 0.30 eV (55%) in rev-vdW-DF2, 0.28 eV (51%) in RPBE. RPBE has no dispersion term, so can put a state that dispersion binds, as it does a large adsorbed molecule, far too high. The methods' agreement is therefore also counted without it."], "members": [{"member": "at neighbouring atoms of two dimers in one row (Ge–PH₂ and Ge–H)", "note": "Its own record lists a doubt.", "r²SCAN+rVV10": 1.35, "HSE06-D3(BJ)": 1.44, "rev-vdW-DF2": 1.05, "RPBE": 0.99}, {"member": "at the two atoms of one dimer (Ge–PH₂ and Ge–H)", "note": "Its own record lists a doubt.", "r²SCAN+rVV10": 1.07, "HSE06-D3(BJ)": 1.16, "rev-vdW-DF2": 0.94, "RPBE": 0.91}], "agreement": {"margin": 0.03, "all methods but RPBE": {"on_each_member's_sign": {"agree": 2, "disagree": 0}, "on_each_pair's_order": {"agree": 1, "disagree": 0}}, "all methods": {"on_each_member's_sign": {"agree": 2, "disagree": 0}, "on_each_pair's_order": {"agree": 1, "disagree": 0}}, "HSE06-D3(BJ) against r²SCAN+rVV10": {"on_each_member's_sign": {"agree": 2, "disagree": 0}, "on_each_pair's_order": {"agree": 1, "disagree": 0}, "mean_difference": 0.09, "mean_absolute_difference_as_percent_of_the_mean_size": 7.4, "mean_absolute_difference_in_changes_between_members_as_percent_of_their_mean_size": 0.0}, "rev-vdW-DF2 against r²SCAN+rVV10": {"on_each_member's_sign": {"agree": 2, "disagree": 0}, "on_each_pair's_order": {"agree": 1, "disagree": 0}, "mean_difference": -0.215, "mean_absolute_difference_as_percent_of_the_mean_size": 17.8, "mean_absolute_difference_in_changes_between_members_as_percent_of_their_mean_size": 60.7}, "RPBE against r²SCAN+rVV10": {"on_each_member's_sign": {"agree": 2, "disagree": 0}, "on_each_pair's_order": {"agree": 1, "disagree": 0}, "mean_difference": -0.26, "mean_absolute_difference_as_percent_of_the_mean_size": 21.5, "mean_absolute_difference_in_changes_between_members_as_percent_of_their_mean_size": 71.4}}}]}